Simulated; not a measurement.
{"formula": "Sr2Ir3PtGe4", "space_group": "P-4m2", "property": "plasma frequency and Fermi velocity", "method": {"name": "r²SCAN", "program": "The DFT code and BoltzTraP2 26.3.1", "known_error": "In our tests on 28 metals, its plasma frequencies missed the measured ones by 13% in the median and were mostly too high, most of all in the magnets Fe and FeSn, at 1.7 and 2.6 times the measured."}, "notes": ["BoltzTraP2 interpolated the bands from 276 irreducible k-points. The sums over the Fermi surface are at 300 K, without spin–orbit coupling. The plasma frequency is Drude's, unscreened. All electrons are taken to have one mean free path λ, which isn't calculated. Correlations that make electrons heavier are left out."], "structure": {"cell": {"a": 4.269, "c": 10.386}, "sites": [["Sr", "2g", 0, 0.5, 0.2542], ["Ir", "1a", 0, 0, 0], ["Ir", "2g", 0, 0.5, 0.6249], ["Pt", "1b", 0.5, 0.5, 0], ["Ge", "1c", 0.5, 0.5, 0.5], ["Ge", "1d", 0, 0, 0.5], ["Ge", "2g", 0, 0.5, 0.8669]], "relaxed_in": "r²SCAN", "starting_structure": "a calculated one from the Alexandria database"}, "values": {"plasma_frequency_eV": 3.6, "rms_fermi_velocity_1e5_m_per_s": 3.85, "resistivity_times_mean_free_path_1e-16_ohm_m2": 17.2, "lowest_plasma_frequency_eV": 2.01, "highest_plasma_frequency_eV": 4.18, "resistivity_times_mean_free_path_along_best_axis_1e-16_ohm_m2": 13.3, "resistivity_times_mean_free_path_along_worst_axis_1e-16_ohm_m2": 41.6}, "ground_state": {"method": "r²SCAN", "program": "dft", "energy_above_hull_meV_per_atom": 78, "magnetic_order": "none"}, "notes_on_the_results": {"notes": ["The plasma frequency is 4.18 eV in the ab plane and 2.01 along c, with a root mean square of 3.60. On their own k-mesh, these sums have 0.63 states per eV and atom at the Fermi level.", "The resistivity times λ is 13.3 × 10⁻¹⁶ Ω m² in the ab plane and 41.6 along c, with a harmonic mean of 17.2."]}, "run_times": {"this_property": ["r²SCAN single point with band energies (10 atoms, 256 k-points, bands at 50 k-points): 52 s on 4 vCPUs (Intel Xeon).", "r²SCAN single point with band energies, 4 runs (10 atoms, 256 k-points): from 17 s (bands at 126 k-points) to 37 s (bands at 320 k-points) on 16 vCPUs (AMD EPYC), summing to 1.8 min.", "BoltzTraP2, band interpolation and Boltzmann transport, 3 runs (10 atoms, 9 bands): from 4 s (50 irreducible k-points) to 5 s (276 irreducible k-points) on 4 vCPUs (Intel Xeon), summing to 13 s.", "Together these used 33 vCPU-minutes."]}}